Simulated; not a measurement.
{"material": "amorphous Hf₂Ta₂O₉ on 4H-SiC", "family": "amorphous insulators on GaN and silicon carbide", "design": {"channel": "4H-SiC", "host": "Hf", "guest": "Ta", "share": 0.5, "nitrogen": 0}, "what": "one cell of amorphous Hf₂Ta₂O₉", "formula": "Hf16Ta16O72", "method": "Quenched from the melt with the learned potential PET-MAD, which also gave the vibrations, and relaxed with its cell in r²SCAN (our DFT code). The gap with vibrations is from one snapshot, so its difference from the gap at rest is noisy. A gap is at Γ. It passes over one filled level for every 20 anions, and up to as many empty ones that are spread over fewer than ten atoms. The optical permittivity is from r²SCAN in VASP.", "check_against_measurements": {"summary": "Barriers for holes were compared with 18 photoemission values from three groups, mostly of simple oxides on GaN. A change of insulator within one group's values was 0.63 eV off, against 1.03 eV for predicting no change, but among the metal oxides alone it was hardly better than predicting no change. Barriers for electrons failed the same check (1.6 eV off, no better than no change), and oxynitrides, the interface's own dipole and the other properties are unchecked.", "properties": {"barrier for holes": {"bar": "missed, with an error in a change of 0.63 eV, where 0.5 was allowed and predicting no change gives 1.03", "least_change_taken_as_resolved": "0.65 eV"}}, "failed": {"barrier for electrons": "an error in a change of 1.63 eV, against a bar of 0.50 and 1.60 for predicting no change"}}, "caveats": ["The hybrid's gaps of these glasses can miss those of real films by about 2 eV either way. Silica's is 9.9 eV against a measured 8.9 (Afanas'ev and Stesmans, 2000), and MgO's barriers on GaN are 2.3 eV for holes and 0.1 for electrons, against a measured 1.2 and 2.8 (Supardan and colleagues, 2019)."], "caution": "Some of these results are doubtful; see the notes after them.", "quench_ps": 13.8, "partly_crystallised": false, "density_g_cm3": 8.22, "optical_permittivity_zz": 4.221, "gap_ev": {"r2scan": 4.369, "hse06": 5.212, "dielectric_dependent_pbe0": 5.858, "dielectric_dependent_pbe0_with_vibrations": 5.723}, "cations": {"Hf": {"anions_around": 6.5, "median_bond_angstrom": 2.101}, "Ta": {"anions_around": 6.0, "median_bond_angstrom": 1.964}}, "largest_force_left_ev_angstrom": 0.035, "structure_from_learned_potential": {"lattice_angstrom": [[11.438, 0.0, 0.0], [0.0, 11.438, 0.0], [0.0, 0.0, 11.438]], "sites_fractional": [["O", 0.8965, 0.8248, 0.979], ["Hf", 0.5091, 0.2626, 0.4406], ["Ta", 0.4041, 0.7039, 0.82], ["O", 0.9449, 0.8819, 0.4305], ["Hf", 0.1092, 0.0127, 0.1078], ["O", 0.0741, 0.6437, 0.442], ["O", 0.816, 0.3645, 0.9149], ["Hf", 0.3697, 0.1662, 0.9771], ["O", 0.7116, 0.5441, 0.6141], ["O", 0.9052, 0.483, 0.7456], ["Ta", 0.999, 0.2646, 0.2944], ["O", 0.6263, 0.2747, 0.3019], ["O", 0.6365, 0.3204, 0.0825], ["O", 0.971, 0.7489, 0.6987], ["O", 0.0565, 0.6455, 0.9149], ["Ta", 0.5792, 0.4736, 0.6699], ["O", 0.4866, 0.5653, 0.7693], ["O", 0.6299, 0.1847, 0.5262], ["Ta", 0.3277, 0.6229, 0.1489], ["O", 0.7908, 0.9991, 0.6059], ["O", 0.1275, 0.8601, 0.9946], ["Hf", 0.5923, 0.4421, 0.2009], ["O", 0.4612, 0.0162, 0.0163], ["O", 0.0198, 0.8897, 0.2007], ["O", 0.7567, 0.0616, 0.3442], ["O", 0.4493, 0.6364, 0.2818], ["O", 0.8611, 0.2674, 0.2029], ["O", 0.6716, 0.8331, 0.0613], ["O", 0.6397, 0.3602, 0.7608], ["O", 0.3097, 0.0613, 0.834], ["Ta", 0.0062, 0.7652, 0.5232], ["Ta", 0.8696, 0.2991, 0.7559], ["Ta", 0.767, 0.6898, 0.0505], ["O", 0.6982, 0.1154, 0.021], ["O", 0.1743, 0.6792, 0.1568], ["O", 0.7775, 0.172, 0.8112], ["O", 0.0673, 0.1477, 0.2023], ["Ta", 0.7016, 0.6527, 0.4421], ["O", 0.3303, 0.0043, 0.6075], ["Hf", 0.6584, 0.2538, 0.9164], ["O", 0.5164, 0.4289, 0.526], ["O", 0.6993, 0.7675, 0.6719], ["O", 0.2228, 0.4564, 0.1049], ["O", 0.6875, 0.5341, 0.3338], ["O", 0.0911, 0.9691, 0.7722], ["Ta", 0.5109, 0.8762, 0.0699], ["Hf", 0.1322, 0.4811, 0.414], ["O", 0.3275, 0.6162, 0.9602], ["O", 0.4476, 0.787, 0.6848], ["Ta", 0.4019, 0.1096, 0.7037], ["Hf", 0.2313, 0.4608, 0.9234], ["O", 0.391, 0.7773, 0.1218], ["Ta", 0.4123, 0.5604, 0.425], ["Ta", 0.3089, 0.3649, 0.2138], ["O", 0.8554, 0.6689, 0.5238], ["Hf", 0.7929, 0.1387, 0.5018], ["O", 0.2699, 0.5345, 0.304], ["O", 0.3997, 0.2507, 0.6068], ["Ta", 0.6791, 0.9266, 0.6982], ["O", 0.4053, 0.1355, 0.3788], ["O", 0.0073, 0.2174, 0.7765], ["O", 0.5417, 0.0162, 0.6899], ["O", 0.5246, 0.9528, 0.2276], ["O", 0.9101, 0.5901, 0.0758], ["Ta", 0.1252, 0.1111, 0.8344], ["Hf", 0.8459, 0.9, 0.2864], ["O", 0.0993, 0.3797, 0.5605], ["O", 0.1438, 0.8372, 0.572], ["Hf", 0.9353, 0.5002, 0.9271], ["O", 0.3004, 0.4332, 0.4952], ["O", 0.6611, 0.58, 0.101], ["Ta", 0.2419, 0.3508, 0.6313], ["Hf", 0.8277, 0.6433, 0.7109], ["O", 0.545, 0.6491, 0.4947], ["Hf", 0.8337, 0.9942, 0.9765], ["Hf", 0.7253, 0.1676, 0.1932], ["Hf", 0.3162, 0.8281, 0.5732], ["O", 0.9499, 0.1852, 0.4232], ["O", 0.8502, 0.7514, 0.1888], ["O", 0.2491, 0.7532, 0.772], ["O", 0.2537, 0.4657, 0.7417], ["Hf", 0.094, 0.7971, 0.8333], ["O", 0.1825, 0.3174, 0.3116], ["O", 0.8308, 0.0129, 0.1502], ["Ta", 0.3847, 0.9937, 0.3022], ["O", 0.2146, 0.2038, 0.7118], ["O", 0.445, 0.3959, 0.3228], ["O", 0.8328, 0.2829, 0.6007], ["O", 0.9918, 0.0627, 0.9591], ["Hf", 0.0228, 0.7434, 0.0949], ["O", 0.0714, 0.4003, 0.9252], ["O", 0.727, 0.9364, 0.8469], ["O", 0.3585, 0.8782, 0.4097], ["O", 0.3662, 0.2302, 0.1454], ["O", 0.2645, 0.9947, 0.1953], ["O", 0.9932, 0.4286, 0.3303], ["O", 0.4333, 0.4769, 0.1265], ["O", 0.3168, 0.6593, 0.5092], ["O", 0.7168, 0.7943, 0.3681], ["O", 0.1925, 0.1304, 0.9906], ["O", 0.7873, 0.6356, 0.8855], ["O", 0.3281, 0.3256, 0.9223], ["O", 0.4934, 0.7944, 0.9164], ["O", 0.5019, 0.1883, 0.8535]]}, "structure_after_r2scan": {"lattice_angstrom": [[11.888, -0.172, 0.074], [-0.172, 10.251, 0.102], [0.074, 0.102, 11.447]], "sites_fractional": [["O", 0.9132, 0.8072, 0.9857], ["Hf", 0.4846, 0.2264, 0.476], ["Ta", 0.3828, 0.6956, 0.8072], ["O", 0.952, 0.9059, 0.4455], ["Hf", 0.0917, 0.0264, 0.1033], ["O", 0.0701, 0.679, 0.4035], ["O", 0.8215, 0.3236, 0.9243], ["Hf", 0.3488, 0.1645, 0.9568], ["O", 0.6893, 0.5759, 0.6454], ["O", 0.887, 0.4723, 0.7411], ["Ta", 0.9468, 0.3007, 0.2688], ["O", 0.6226, 0.2357, 0.3562], ["O", 0.6113, 0.2764, 0.1142], ["O", 0.9847, 0.7452, 0.7043], ["O", 0.0765, 0.6165, 0.9298], ["Ta", 0.578, 0.4428, 0.6799], ["O", 0.4747, 0.5474, 0.7518], ["O", 0.6145, 0.0994, 0.5585], ["Ta", 0.3497, 0.6109, 0.1484], ["O", 0.8259, 0.0846, 0.6017], ["O", 0.1175, 0.86, 0.0081], ["Hf", 0.596, 0.4346, 0.2315], ["O", 0.4156, 0.9991, 0.0393], ["O", 0.0213, 0.8821, 0.2083], ["O", 0.7738, 0.0533, 0.3473], ["O", 0.4953, 0.6073, 0.2833], ["O", 0.805, 0.2869, 0.2071], ["O", 0.6884, 0.8132, 0.0295], ["O", 0.6565, 0.3695, 0.8058], ["O", 0.3319, 0.055, 0.8075], ["Ta", 0.0169, 0.7747, 0.5253], ["Ta", 0.8172, 0.2969, 0.7414], ["Ta", 0.7839, 0.6626, 0.056], ["O", 0.6586, 0.0526, 0.0152], ["O", 0.1941, 0.6677, 0.1637], ["O", 0.7461, 0.1279, 0.815], ["O", 0.0253, 0.1685, 0.1997], ["Ta", 0.7087, 0.6568, 0.4652], ["O", 0.3943, 0.051, 0.5666], ["Hf", 0.6513, 0.2382, 0.9453], ["O", 0.5429, 0.4267, 0.5158], ["O", 0.7181, 0.8191, 0.6066], ["O", 0.2336, 0.4252, 0.1169], ["O", 0.6994, 0.5194, 0.3602], ["O", 0.0855, 0.9902, 0.7758], ["Ta", 0.5331, 0.882, 0.0389], ["Hf", 0.1411, 0.507, 0.3756], ["O", 0.336, 0.6129, 0.9766], ["O", 0.4121, 0.7963, 0.673], ["Ta", 0.4579, 0.0883, 0.7186], ["Hf", 0.2133, 0.4652, 0.9461], ["O", 0.4413, 0.7696, 0.1324], ["Ta", 0.4381, 0.5543, 0.4324], ["Ta", 0.3189, 0.3308, 0.2413], ["O", 0.8666, 0.6642, 0.5359], ["Hf", 0.7584, 0.1886, 0.4719], ["O", 0.3006, 0.5298, 0.3097], ["O", 0.4855, 0.2663, 0.6636], ["Ta", 0.7128, 0.9806, 0.6781], ["O", 0.3768, 0.1546, 0.3452], ["O", 0.9574, 0.2205, 0.7397], ["O", 0.5691, 0.9717, 0.7589], ["O", 0.5476, 0.9919, 0.2096], ["O", 0.9166, 0.5485, 0.0706], ["Ta", 0.0755, 0.1548, 0.8334], ["Hf", 0.865, 0.8959, 0.2895], ["O", 0.1134, 0.4638, 0.5474], ["O", 0.1634, 0.8484, 0.5625], ["Hf", 0.938, 0.4737, 0.9122], ["O", 0.3372, 0.3893, 0.5332], ["O", 0.6697, 0.5475, 0.107], ["Ta", 0.2256, 0.4074, 0.6451], ["Hf", 0.8161, 0.6901, 0.7183], ["O", 0.5488, 0.6749, 0.4924], ["Hf", 0.8197, 0.9693, 0.9618], ["Hf", 0.6869, 0.1168, 0.203], ["Hf", 0.3257, 0.8528, 0.5294], ["O", 0.9137, 0.2672, 0.4235], ["O", 0.8599, 0.7251, 0.193], ["O", 0.2452, 0.7791, 0.8157], ["O", 0.2534, 0.5348, 0.7598], ["Hf", 0.0889, 0.8048, 0.8443], ["O", 0.1878, 0.3161, 0.3332], ["O", 0.8178, 0.0004, 0.1429], ["Ta", 0.3803, 0.015, 0.2373], ["O", 0.1802, 0.2504, 0.717], ["O", 0.4512, 0.3727, 0.3427], ["O", 0.7345, 0.3273, 0.603], ["O", 0.965, 0.0791, 0.9569], ["Hf", 0.0352, 0.7166, 0.1105], ["O", 0.07, 0.3541, 0.9098], ["O", 0.7933, 0.8786, 0.7992], ["O", 0.3664, 0.894, 0.3611], ["O", 0.3559, 0.1986, 0.1348], ["O", 0.2332, 0.9938, 0.1871], ["O", 0.0145, 0.4697, 0.2689], ["O", 0.4372, 0.4504, 0.1387], ["O", 0.3217, 0.6575, 0.4948], ["O", 0.7343, 0.793, 0.3643], ["O", 0.1776, 0.1323, 0.9693], ["O", 0.8004, 0.6184, 0.889], ["O", 0.3225, 0.3413, 0.9006], ["O", 0.4869, 0.791, 0.904], ["O", 0.5056, 0.1847, 0.8773]]}, "notes_on_the_results": {"known_limit": "Against 12 measured cases on GaN and SiC, ten of this method's conduction edges were within about 0.8 eV, as often high as low. MgO's was about 3 eV too low, and that of an oxide of Al and Ti 1.5 eV too high. So a change in the barrier for electrons between insulators was no better than predicting none. "}, "run_times": ["r²SCAN and HSE06 on the channel's crystal in our DFT code (8 atoms): 8 s on 16 vCPUs (Intel Xeon).", "melt, quench and vibrations of the glass with PET-MAD, 6 runs (104 atoms): 1,534 to 1,599 s each on 4 vCPUs (AMD EPYC).", "r²SCAN relaxation of the glass in our DFT code, 6 runs (104 atoms): 231 to 659 s each on 16 vCPUs (AMD EPYC, Intel Xeon).", "levels of the glass in our DFT code, once with HSE06 and twice with dielectric-dependent PBE0, 6 runs (104 atoms): 315 to 992 s each on 16 vCPUs (AMD EPYC, Intel Xeon).", "melt and quench of the insulator on the channel with PET-MAD, 10 runs (271 atoms): 1,010 to 1,576 s each on 16 vCPUs (AMD EPYC).", "r²SCAN relaxation of the stack in our DFT code, 10 runs (367 atoms): 183 to 629 s each on 16 vCPUs (AMD EPYC, Intel Xeon)."]}